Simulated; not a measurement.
{"series": "on hydroxylated β-Ga₂O₃(010), with 5.8 terminal OH and 5.8 bridging OH per nm²: Ga(NMe₂)₃ monomer loses one NMe₂ after another, the first as it arrives from the gas", "what_changes": "the number of ligands already lost", "about": "These values are gathered from the members' own records, and the series may have further members that aren't given here. A pair of members is compared in the methods that have both. The methods disagree on it if two put it in opposite orders, each by more than any stated margin, and it's otherwise too close to tell if one is within that margin. Signs are counted likewise. A percentage is null where the mean size is within the margin. Agreement between methods doesn't show that they're right.", "quantities": [{"quantity": "the reaction energy, in eV", "methods_and_checks": ["Plane-wave PAW DFT on slabs in the DFT code, with no zero-point terms. A learned potential proposed the structures, r²SCAN+rVV10 converged them, and any other method is a single point on those. This sort of step missed our check against measurements. Against 4 measured apparent activation energies, of silanes with silica's OH and of water with Al–CH₃, with zero-point terms added, r²SCAN+rVV10 was off by 0.27 eV on average (31% of their mean size), and too low in 2. On the same structures the error was 0.26 eV (30%) in HSE06-D3(BJ), 0.28 eV (33%) in rev-vdW-DF2, 0.48 eV (56%) in RPBE. Of 5 differences over 0.3 eV between those cases, r²SCAN+rVV10 had the right sign in 3, and was off by 0.45 eV (55%) on average. One reference was measured in supercritical CO₂, and one is our slope through two measured rates. No barrier of a metal precursor, or on a nitride, was checked. As a rough test of energies, one molecule's ligand exchanges in r²SCAN+rVV10 released this share of a whole cycle's measured heat, which includes the film's condensation: 72% for Al₂O₃. RPBE has no dispersion term, so can put a state that dispersion binds, as it does a large adsorbed molecule, far too high. The methods' agreement is therefore also counted without it."], "members": [{"member": "0", "note": "Its own record lists a doubt.", "r²SCAN+rVV10": -2.16, "HSE06-D3(BJ)": -2.04, "rev-vdW-DF2": -1.8, "RPBE": -0.32, "ωB97M-V": -2.1}, {"member": "1", "note": "Its own record lists a doubt.", "r²SCAN+rVV10": 0.87, "HSE06-D3(BJ)": 0.74, "rev-vdW-DF2": 0.82, "RPBE": -0.61, "ωB97M-V": 0.82}], "agreement": {"margin": 0.03, "all methods but RPBE": {"on_each_member's_sign": {"agree": 2, "disagree": 0}, "on_each_pair's_order": {"agree": 1, "disagree": 0}}, "all methods": {"on_each_member's_sign": {"agree": 1, "disagree": 1}, "on_each_pair's_order": {"agree": 0, "disagree": 1}}, "HSE06-D3(BJ) against r²SCAN+rVV10": {"on_each_member's_sign": {"agree": 2, "disagree": 0}, "on_each_pair's_order": {"agree": 1, "disagree": 0}, "mean_difference": -0.005, "mean_absolute_difference_as_percent_of_the_mean_size": 8.3, "mean_absolute_difference_in_changes_between_members_as_percent_of_their_mean_size": 8.3}, "rev-vdW-DF2 against r²SCAN+rVV10": {"on_each_member's_sign": {"agree": 2, "disagree": 0}, "on_each_pair's_order": {"agree": 1, "disagree": 0}, "mean_difference": 0.155, "mean_absolute_difference_as_percent_of_the_mean_size": 13.5, "mean_absolute_difference_in_changes_between_members_as_percent_of_their_mean_size": 13.5}, "ωB97M-V against r²SCAN+rVV10": {"on_each_member's_sign": {"agree": 2, "disagree": 0}, "on_each_pair's_order": {"agree": 1, "disagree": 0}, "mean_difference": 0.005, "mean_absolute_difference_as_percent_of_the_mean_size": 3.6, "mean_absolute_difference_in_changes_between_members_as_percent_of_their_mean_size": 3.6}, "RPBE against r²SCAN+rVV10": {"on_each_member's_sign": {"agree": 1, "disagree": 1}, "on_each_pair's_order": {"agree": 0, "disagree": 1}, "mean_difference": 0.18, "mean_absolute_difference_as_percent_of_the_mean_size": 109.6, "mean_absolute_difference_in_changes_between_members_as_percent_of_their_mean_size": 109.6}}}]}